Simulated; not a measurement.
{"formula": "Y3Co2Cu", "space_group": "P4/mmm", "property": "magnetic moments under pressure", "method": {"name": "r²SCAN, from cells of slightly less and more volume with the shape and atoms relaxed, at 0 K", "program": "dft", "known_error": "In our tests of r²SCAN on three strongly magnetic metals, the net moment's fall with pressure was within 12% of the measured one in two of them, but three times too small in YFe₂, and in 29 crystals whose d ln m/d ln V was 1 or more, another meta-GGA found no magnetic order in half, and typically differed by a factor of two in the rest."}, "notes": ["The remaining notes are on the crystal's structure and ground state.", "r²SCAN puts the magnetic metals Cr, Fe and Co too low in energy beside many of their compounds, so one that has been made can seem unstable, most of all where that element is among its competing phases.", "r²SCAN can give a metal moments that are too large, or that the real one lacks, and can choose the wrong order."], "values": {"log_moment_slope_with_log_volume": 1.18, "hydrostatic_bulk_modulus_GPa": 74.1}, "structure": {"cell": {"a": 3.405, "c": 10.334}, "sites": [["Y", "1a", 0, 0, 0], ["Y", "2g", 0, 0, 0.3249], ["Co", "2h", 0.5, 0.5, 0.1676], ["Cu", "1d", 0.5, 0.5, 0.5]], "relaxed_in": "r²SCAN", "starting_structure": "a calculated one from the Alexandria database"}, "ground_state": {"method": "r²SCAN", "program": "dft", "energy_above_hull_meV_per_atom": 16, "magnetic_order": "antiferromagnetic"}, "notes_on_the_results": {"notes": ["With 2% less and more volume (steps of 0.02 in ln V), and the shape and atoms relaxed, in the same magnetic order, the pressure changes by +1.54 and −1.42 GPa, which is a bulk modulus of 74.1 GPa. Each 1% of volume changes a by 0.34% and c by 0.32%.", "The integral of the spin density's size, which is 0.81 μB per atom, changes by −2.39% when squeezed and by +2.33% when stretched, so d ln m/d ln V is 1.18."]}, "run_times": {"this_property": ["r²SCAN relaxation in a fixed cell, 5 runs (12 atoms, 400 k-points, spin-polarised): from 32 s (1 step) to 44 s (3 steps) on 16 vCPUs (Intel Xeon), summing to 3.2 min."]}}